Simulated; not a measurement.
{"formula": "Y8CAs3Te3", "space_group": "R-3m", "property": "plasma frequency and Fermi velocity", "method": {"name": "r²SCAN+rVV10", "program": "The DFT code and BoltzTraP2 26.3.1", "known_error": "In our tests on 28 metals, its plasma frequencies missed the measured ones by 13% in the median and were mostly too high, most of all in the magnets Fe and FeSn, at 1.7 and 2.6 times the measured."}, "notes": ["BoltzTraP2 interpolated the bands from 417 irreducible k-points. The sums over the Fermi surface are at 300 K, without spin–orbit coupling. The plasma frequency is Drude's, unscreened. All electrons are taken to have one mean free path λ, which isn't calculated. Correlations that make electrons heavier are left out."], "values": {"plasma_frequency_eV": 2.78, "rms_fermi_velocity_1e5_m_per_s": 3.52, "resistivity_times_mean_free_path_1e-16_ohm_m2": 25.0, "lowest_plasma_frequency_eV": 2.0, "highest_plasma_frequency_eV": 3.1, "resistivity_times_mean_free_path_along_best_axis_1e-16_ohm_m2": 20.3, "resistivity_times_mean_free_path_along_worst_axis_1e-16_ohm_m2": 46.1}, "structure": {"cell": {"a": 8.191, "c": 21.066}, "sites": [["Y", "6c", 0, 0, 0.2614], ["Y", "18h", 0.15, 0.85, 0.0668], ["C", "3a", 0, 0, 0], ["As", "9e", 0.5, 0, 0], ["Te", "9d", 0.5, 0, 0.5]], "relaxed_in": "r²SCAN+rVV10", "starting_structure": "a calculated one from the Alexandria database"}, "ground_state": {"method": "r²SCAN+rVV10", "program": "dft", "energy_above_hull_meV_per_atom": 88, "magnetic_order": "none"}, "notes_on_the_results": {"notes": ["The plasma frequency is 3.10 eV in the ab plane and 2.00 along c, with a root mean square of 2.78. On their own k-mesh, these sums have 0.65 states per eV and atom at the Fermi level.", "The resistivity times λ is 20.3 × 10⁻¹⁶ Ω m² in the ab plane and 46.1 along c, with a harmonic mean of 25.0."]}, "run_times": {"this_property": ["r²SCAN+rVV10 single point with band energies, 7 runs (15 atoms, 5×5×5 k-mesh): from 14 s (bands at 32 k-points) to 74 s (bands at 320 k-points) on 16 vCPUs, summing to 5.1 min.", "BoltzTraP2, band interpolation and Boltzmann transport, 4 runs (15 atoms, 5 bands): from 2 s (65 irreducible k-points) to 4 s (417 irreducible k-points) on 4 vCPUs (AMD EPYC), summing to 12 s.", "Together these used 83 vCPU-minutes."]}}